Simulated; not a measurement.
{"formula": "Li2HgPb5", "space_group": "Cmcm", "property": "core-level shift in X-ray photoemission", "of": {"line": "Pb 4f", "reference": "lead, in space group 225"}, "method": {"name": "r²SCAN without spin–orbit coupling, with a core electron lifted to the Fermi level on one atom in a supercell of 80 atoms, and the valence electrons relaxed (ΔSCF). Our own script subtracts the reference crystal's result", "program": "VASP 6.6.1", "known_error": "In our tests on 43 lines of metals it missed the measured shifts by 0.3 eV on average, and Pd's and Pt's in intermetallics were about 0.6 too high."}, "notes": ["The sites of Pb are numbered as the structure lists them, and a value without a site is the mean over its atoms.", "A positive shift is a higher binding energy than the reference's. The initial-state part is from the level's depth in the ground state, and the screening part is positive where the hole is screened less well than in the reference. Satellites, vibrations and surfaces are left out.", "The level's depth is from the crystal's own cell, and the screening part from two runs of the supercell with the same settings, with the hole and without. There the hole's atom is a species of its own, and the others may have softer PAW files.", "The reference was calculated at its measured structure."], "values": {"binding_energy_from_the_fermi_level_eV": 136.73, "binding_energy_shift_eV": -0.17, "initial_state_part_eV": -0.1, "screening_part_eV": -0.07, "binding_energy_from_the_fermi_level_by_site_eV": {"Pb1": 136.7, "Pb2": 136.76, "Pb3": 136.71}, "binding_energy_shift_by_site_eV": {"Pb1": -0.2, "Pb2": -0.14, "Pb3": -0.19}, "initial_state_part_by_site_eV": {"Pb1": -0.12, "Pb2": -0.1, "Pb3": -0.1}, "screening_part_by_site_eV": {"Pb1": -0.08, "Pb2": -0.04, "Pb3": -0.09}, "counted_from": "the Fermi level", "reference_counted_from": "the Fermi level"}, "structure": {"cell": {"a": 3.456, "b": 11.615, "c": 21.013}, "sites": [["Li", "8f", 0, 0.1745, 0.1551], ["Hg", "4c", 0, 0.7693, 0.25], ["Pb", "4c", 0, 0.5023, 0.25], ["Pb", "8f", 0, 0.0939, 0.6122], ["Pb", "8f", 0, 0.3675, 0.533]], "relaxed_in": "r²SCAN", "starting_structure": "a calculated one from the Alexandria database"}, "ground_state": {"method": "r²SCAN", "program": "our DFT code", "energy_above_hull_meV_per_atom": 39, "magnetic_order": "none"}, "run_times": {"this_property": ["VASP, r²SCAN ground state with its core levels, 2 runs: 14 s (1 atom, 19×19×19 k-mesh) and 11 min (16 atoms, 300 k-points) on 16 vCPUs (AMD EPYC).", "VASP, r²SCAN ΔSCF core-level binding energy from a ground state and a core-hole run, 4 runs: from 1.8 min (27 atoms, 3×3×3 k-mesh) to 30 min (80 atoms, 16 k-points) on 16 vCPUs, summing to 72 min.", "Together these used 22 vCPU-hours.", "Its runs, timed or not, include those on its reference."]}}